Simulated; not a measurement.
{"series": "Core levels after a step on hydroxylated monoclinic HfO₂(-111), with 2.3 terminal OH and 2.3 bridging OH per nm²: a precursor of Si binds at O–H and loses OMe as MeOH", "what_changes": "the rest of the precursor", "about": "These values are gathered from the members' own records, and the series may have further members that aren't given here. A pair of members is compared in the methods that have both. The methods disagree on it if two put it in opposite orders, each by more than any stated margin, and it's otherwise too close to tell if one is within that margin. Signs are counted likewise. A percentage is null where the mean size is within the margin. Agreement between methods doesn't show that they're right.", "quantities": [{"quantity": "Si 2p3/2 binding energy from the clean face's vacuum level, in eV", "methods_and_checks": ["Plane-wave PAW DFT in VASP 6.6.1, as the difference of total energies with and without a core hole, corrected on a surface for the hole's periodic images. Each functional takes the same structure, which r²SCAN+rVV10 in our DFT code relaxed, mostly from a learned potential's proposal. Each element's binding energies are tied to one measured line, so the functionals' agreement on their size shows little, and it's their changes between members that test them. The runs have a frozen core, and on our test molecules r²SCAN's 2p shifts of Al, Si, P and S were on average 6 to 7% larger than all-electron PySCF's, by up to 0.6 eV, and some metals' were off by as large a share or more. A small shift whose initial- and final-state parts nearly cancel can be off by a larger one. A member with unlike atoms of an element gives the sort that its note names. Unless the quantity names an element, that atom can be of another element from one member to the next, as the one that binds comes first. Outside metals each face has its own zero, its vacuum level, so a change of binding energy between faces includes that of their potentials, and spectra wouldn't show it as it stands. Members can differ in their site and coverage, and their own records have the known errors."], "members": [{"member": "Si(nPr)(OMe)₃", "note": "2p3/2 of Si in C5H13O2Si, bonded to 2 O and C, and to 2 O of the surface; its sort is unchecked against measurements", "r²SCAN": 106.78, "HSE06": 106.85, "PBEsol": 106.61}, {"member": "SiPh(OMe)₃", "note": "2p3/2 of Si in C8H11O2Si, bonded to 2 O and C, and to 2 O of the surface; its sort is unchecked against measurements", "r²SCAN": 106.73, "HSE06": 106.8, "PBEsol": 106.56}], "agreement": {"margin": 0.1, "all methods": {"on_each_member's_sign": {"agree": 2, "disagree": 0}, "on_each_pair's_order": {"agree": 0, "disagree": 0, "too_close_to_tell": 1}}, "HSE06 against r²SCAN": {"on_each_member's_sign": {"agree": 2, "disagree": 0}, "on_each_pair's_order": {"agree": 0, "disagree": 0, "too_close_to_tell": 1}, "mean_difference": 0.07, "mean_absolute_difference_as_percent_of_the_mean_size": 0.1, "mean_absolute_difference_in_changes_between_members_as_percent_of_their_mean_size": null}, "PBEsol against r²SCAN": {"on_each_member's_sign": {"agree": 2, "disagree": 0}, "on_each_pair's_order": {"agree": 0, "disagree": 0, "too_close_to_tell": 1}, "mean_difference": -0.17, "mean_absolute_difference_as_percent_of_the_mean_size": 0.2, "mean_absolute_difference_in_changes_between_members_as_percent_of_their_mean_size": null}}}, {"quantity": "O 1s binding energy from the clean face's vacuum level, in eV", "methods_and_checks": ["Plane-wave PAW DFT in VASP 6.6.1, as the difference of total energies with and without a core hole, corrected on a surface for the hole's periodic images. Each functional takes the same structure, which r²SCAN+rVV10 in our DFT code relaxed, mostly from a learned potential's proposal. Each element's binding energies are tied to one measured line, so the functionals' agreement on their size shows little, and it's their changes between members that test them. The runs have a frozen core, and on our test molecules r²SCAN's 2p shifts of Al, Si, P and S were on average 6 to 7% larger than all-electron PySCF's, by up to 0.6 eV, and some metals' were off by as large a share or more. A small shift whose initial- and final-state parts nearly cancel can be off by a larger one. A member with unlike atoms of an element gives the sort that its note names. Unless the quantity names an element, that atom can be of another element from one member to the next, as the one that binds comes first. Outside metals each face has its own zero, its vacuum level, so a change of binding energy between faces includes that of their potentials, and spectra wouldn't show it as it stands. Members can differ in their site and coverage, and their own records have the known errors."], "members": [{"member": "Si(nPr)(OMe)₃", "note": "1s of O in C5H13O2Si, bonded to C and Si, and to Hf of the surface; its sort is unchecked against measurements", "r²SCAN": 537.34, "HSE06": 537.32, "PBEsol": 537.4}, {"member": "SiPh(OMe)₃", "note": "1s of O in C8H11O2Si, bonded to C and Si, and to Hf of the surface; its sort is unchecked against measurements", "r²SCAN": 537.11, "HSE06": 537.09, "PBEsol": 537.18}], "agreement": {"margin": 0.1, "all methods": {"on_each_member's_sign": {"agree": 2, "disagree": 0}, "on_each_pair's_order": {"agree": 1, "disagree": 0}}, "HSE06 against r²SCAN": {"on_each_member's_sign": {"agree": 2, "disagree": 0}, "on_each_pair's_order": {"agree": 1, "disagree": 0}, "mean_difference": -0.02, "mean_absolute_difference_as_percent_of_the_mean_size": 0.0, "mean_absolute_difference_in_changes_between_members_as_percent_of_their_mean_size": 0.0}, "PBEsol against r²SCAN": {"on_each_member's_sign": {"agree": 2, "disagree": 0}, "on_each_pair's_order": {"agree": 1, "disagree": 0}, "mean_difference": 0.065, "mean_absolute_difference_as_percent_of_the_mean_size": 0.0, "mean_absolute_difference_in_changes_between_members_as_percent_of_their_mean_size": 4.3}}}, {"quantity": "C 1s binding energy from the clean face's vacuum level, in eV", "methods_and_checks": ["Plane-wave PAW DFT in VASP 6.6.1, as the difference of total energies with and without a core hole, corrected on a surface for the hole's periodic images. Each functional takes the same structure, which r²SCAN+rVV10 in our DFT code relaxed, mostly from a learned potential's proposal. Each element's binding energies are tied to one measured line, so the functionals' agreement on their size shows little, and it's their changes between members that test them. The runs have a frozen core, and on our test molecules r²SCAN's 2p shifts of Al, Si, P and S were on average 6 to 7% larger than all-electron PySCF's, by up to 0.6 eV, and some metals' were off by as large a share or more. A small shift whose initial- and final-state parts nearly cancel can be off by a larger one. A member with unlike atoms of an element gives the sort that its note names. Unless the quantity names an element, that atom can be of another element from one member to the next, as the one that binds comes first. Outside metals each face has its own zero, its vacuum level, so a change of binding energy between faces includes that of their potentials, and spectra wouldn't show it as it stands. Members can differ in their site and coverage, and their own records have the known errors."], "members": [{"member": "Si(nPr)(OMe)₃", "note": "1s of C in C5H13O2Si, bonded to 3 H and O; its sort is unchecked against measurements", "r²SCAN": 291.28, "HSE06": 291.33, "PBEsol": 291.19}, {"member": "SiPh(OMe)₃", "note": "1s of C in C8H11O2Si, bonded to 3 H and O; its sort is unchecked against measurements", "r²SCAN": 291.0, "HSE06": 291.04, "PBEsol": 290.91}], "agreement": {"margin": 0.1, "all methods": {"on_each_member's_sign": {"agree": 2, "disagree": 0}, "on_each_pair's_order": {"agree": 1, "disagree": 0}}, "HSE06 against r²SCAN": {"on_each_member's_sign": {"agree": 2, "disagree": 0}, "on_each_pair's_order": {"agree": 1, "disagree": 0}, "mean_difference": 0.045, "mean_absolute_difference_as_percent_of_the_mean_size": 0.0, "mean_absolute_difference_in_changes_between_members_as_percent_of_their_mean_size": 3.6}, "PBEsol against r²SCAN": {"on_each_member's_sign": {"agree": 2, "disagree": 0}, "on_each_pair's_order": {"agree": 1, "disagree": 0}, "mean_difference": -0.09, "mean_absolute_difference_as_percent_of_the_mean_size": 0.0, "mean_absolute_difference_in_changes_between_members_as_percent_of_their_mean_size": 0.0}}}, {"quantity": "shift from the substrate's own line, of a surface atom that the species has changed, in eV", "methods_and_checks": ["Plane-wave PAW DFT in VASP 6.6.1, as the difference of total energies with and without a core hole, corrected on a surface for the hole's periodic images. Each functional takes the same structure, which r²SCAN+rVV10 in our DFT code relaxed, mostly from a learned potential's proposal. Each element's binding energies are tied to one measured line, so the functionals' agreement on their size shows little, and it's their changes between members that test them. The runs have a frozen core, and on our test molecules r²SCAN's 2p shifts of Al, Si, P and S were on average 6 to 7% larger than all-electron PySCF's, by up to 0.6 eV, and some metals' were off by as large a share or more. A small shift whose initial- and final-state parts nearly cancel can be off by a larger one. A member with unlike atoms of an element gives the sort that its note names. Unless the quantity names an element, that atom can be of another element from one member to the next, as the one that binds comes first. Outside metals each face has its own zero, its vacuum level, so a change of binding energy between faces includes that of their potentials, and spectra wouldn't show it as it stands. Members can differ in their site and coverage, and their own records have the known errors."], "members": [{"member": "Si(nPr)(OMe)₃", "note": "4f7/2 of surface Hf bonded to 6 O, and to O of the species; its sort is unchecked against measurements", "r²SCAN": 0.15, "HSE06": 0.16, "PBEsol": 0.13}, {"member": "SiPh(OMe)₃", "note": "4f7/2 of surface Hf bonded to 6 O, and to O of the species; its sort is unchecked against measurements", "r²SCAN": 0.05, "HSE06": 0.06, "PBEsol": 0.04}], "agreement": {"margin": 0.1, "all methods": {"on_each_member's_sign": {"agree": 1, "disagree": 0, "too_close_to_tell": 1}, "on_each_pair's_order": {"agree": 0, "disagree": 0, "too_close_to_tell": 1}}, "HSE06 against r²SCAN": {"on_each_member's_sign": {"agree": 1, "disagree": 0, "too_close_to_tell": 1}, "on_each_pair's_order": {"agree": 0, "disagree": 0, "too_close_to_tell": 1}, "mean_difference": 0.01, "mean_absolute_difference_as_percent_of_the_mean_size": null, "mean_absolute_difference_in_changes_between_members_as_percent_of_their_mean_size": null}, "PBEsol against r²SCAN": {"on_each_member's_sign": {"agree": 1, "disagree": 0, "too_close_to_tell": 1}, "on_each_pair's_order": {"agree": 0, "disagree": 0, "too_close_to_tell": 1}, "mean_difference": -0.015, "mean_absolute_difference_as_percent_of_the_mean_size": null, "mean_absolute_difference_in_changes_between_members_as_percent_of_their_mean_size": null}}}]}